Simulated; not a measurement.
{"material": "amorphous Al₀.₈Ta₀.₂O₁.₇ on GaN", "family": "amorphous insulators on GaN and silicon carbide", "design": {"channel": "GaN", "host": "Al", "guest": "Ta", "share": 0.2, "nitrogen": 0}, "what": "one periodic stack of amorphous Al₀.₈Ta₀.₂O₁.₇ and GaN(0001), with two interfaces", "formula": "Al37Ga120Ta9H18N120O87", "method": "Quenched from the melt with the learned potential PET-MAD, and partly relaxed in r²SCAN with the channel's inner planes held. The barriers use this stack's line-up, HSE06 edges for the channel, and dielectric-dependent PBE0 edges for the vibrating glass. The channel is two mirrored halves, whose backs are capped with hydrogen and face each other across a gap.", "check_against_measurements": {"summary": "Barriers for holes were compared with 18 photoemission values from three groups, mostly of simple oxides on GaN. A change of insulator within one group's values was 0.63 eV off, against 1.03 eV for predicting no change, but among the metal oxides alone it was hardly better than predicting no change. Barriers for electrons failed the same check (1.6 eV off, no better than no change), and oxynitrides, the interface's own dipole and the other properties are unchecked.", "properties": {"barrier for holes": {"bar": "missed, with an error in a change of 0.63 eV, where 0.5 was allowed and predicting no change gives 1.03", "least_change_taken_as_resolved": "0.65 eV"}}, "failed": {"barrier for electrons": "an error in a change of 1.63 eV, against a bar of 0.50 and 1.60 for predicting no change"}}, "known_limit": "Against 12 measured cases on GaN and SiC, ten of this method's conduction edges were within about 0.8 eV, as often high as low. MgO's was about 3 eV too low, and that of an oxide of Al and Ti 1.5 eV too high. So a change in the barrier for electrons between insulators was no better than predicting none.", "caveats": ["By our own rule, a cell is partly crystallised if its cations' strongest Bragg peak is over half a perfect crystal's. Glassy ones have 0.15 to 0.4 of it, and some lie between.", "The hybrid's gaps of these glasses can miss those of real films by about 2 eV either way. Silica's is 9.9 eV against a measured 8.9 (Afanas'ev and Stesmans, 2000), and MgO's barriers on GaN are 2.3 eV for holes and 0.1 for electrons, against a measured 1.2 and 2.8 (Supardan and colleagues, 2019)."], "against_photoemission": "This very pair wasn't compared. In the check's Al₂O₃ on GaN, the insulator's conduction edge over the channel's valence edge is 0.13 eV above the median of 3 series of measurements (whose values span 0.8 eV), and the barrier for holes is within 0.1 eV of the median of 2 series of measurements (whose values span 0.8 eV). This design may miss by another amount.", "quench_ps": 14.1, "partly_crystallised": false, "strongest_bragg_peak_of_the_cations": 0.342, "barriers_ev": {"electrons": 2.579, "holes": 1.367}, "r2scan_gap_at_one_k_point_ev": 2.236, "largest_force_left_ev_angstrom": 0.076, "structure_from_learned_potential": {"lattice_angstrom": [[9.567, 5.524, 0.0], [-9.567, 5.524, 0.0], [0.0, 0.0, 45.707]], "sites_fractional": [["Ga", 0.9977, 0.5023, 0.615], ["Ga", 0.1649, 0.8325, 0.6121], ["Ga", 0.9976, 0.9975, 0.611], ["Ga", 0.1634, 0.3361, 0.6128], ["Ga", 0.3387, 0.6699, 0.6138], ["Ga", 0.3253, 0.1627, 0.6118], ["Ga", 0.4933, 0.4945, 0.6146], ["Ga", 0.6648, 0.8259, 0.6169], ["Ga", 0.4956, 0.0003, 0.613], ["Ga", 0.6601, 0.3307, 0.6153], ["Ga", 0.8316, 0.6646, 0.6142], ["Ga", 0.8361, 0.1705, 0.6145], ["N", 0.1677, 0.6652, 0.6006], ["N", 0.329, 0.9981, 0.598], ["N", 0.1619, 0.1688, 0.5991], ["N", 0.3319, 0.5002, 0.599], ["N", 0.5052, 0.8375, 0.6007], ["N", 0.4953, 0.3294, 0.5998], ["N", 0.6628, 0.6612, 0.6006], ["N", 0.8278, 0.9981, 0.6012], ["N", 0.6671, 0.1676, 0.6012], ["N", 0.8283, 0.4959, 0.601], ["N", 0.9964, 0.8291, 0.5981], ["N", 0.9969, 0.3367, 0.5995], ["Ga", 0.167, 0.666, 0.5574], ["Ga", 0.3327, 0.9996, 0.5562], ["Ga", 0.1663, 0.1674, 0.5565], ["Ga", 0.3336, 0.5001, 0.5569], ["Ga", 0.5014, 0.8339, 0.5576], ["Ga", 0.4999, 0.3334, 0.5571], ["Ga", 0.6661, 0.666, 0.5577], ["Ga", 0.8314, 0.9994, 0.5576], ["Ga", 0.6671, 0.1673, 0.5577], ["Ga", 0.8326, 0.4994, 0.5576], ["Ga", 0.9994, 0.8322, 0.5563], ["Ga", 0.9996, 0.334, 0.557], ["N", 0.0, 0.5, 0.543], ["N", 0.1667, 0.8333, 0.543], ["N", 0.0, 0.0, 0.543], ["N", 0.1667, 0.3333, 0.543], ["N", 0.3333, 0.6667, 0.543], ["N", 0.3333, 0.1667, 0.543], ["N", 0.5, 0.5, 0.543], ["N", 0.6667, 0.8333, 0.543], ["N", 0.5, 0.0, 0.543], ["N", 0.6667, 0.3333, 0.543], ["N", 0.8333, 0.6667, 0.543], ["N", 0.8333, 0.1667, 0.543], ["Ga", 0.0, 0.5, 0.5002], ["Ga", 0.1667, 0.8333, 0.5002], ["Ga", 0.0, 0.0, 0.5002], ["Ga", 0.1667, 0.3333, 0.5002], ["Ga", 0.3333, 0.6667, 0.5002], ["Ga", 0.3333, 0.1667, 0.5002], ["Ga", 0.5, 0.5, 0.5002], ["Ga", 0.6667, 0.8333, 0.5002], ["Ga", 0.5, 0.0, 0.5002], ["Ga", 0.6667, 0.3333, 0.5002], ["Ga", 0.8333, 0.6667, 0.5002], ["Ga", 0.8333, 0.1667, 0.5002], ["N", 0.1667, 0.6667, 0.4862], ["N", 0.3333, 1.0, 0.4862], ["N", 0.1667, 0.1667, 0.4862], ["N", 0.3333, 0.5, 0.4862], ["N", 0.5, 0.8333, 0.4862], ["N", 0.5, 0.3333, 0.4862], ["N", 0.6667, 0.6667, 0.4862], ["N", 0.8333, 1.0, 0.4862], ["N", 0.6667, 0.1667, 0.4862], ["N", 0.8333, 0.5, 0.4862], ["N", 0.0, 0.8333, 0.4862], ["N", 1.0, 0.3333, 0.4862], ["Ga", 0.1667, 0.6667, 0.4434], ["Ga", 0.3333, 1.0, 0.4434], ["Ga", 0.1667, 0.1667, 0.4434], ["Ga", 0.3333, 0.5, 0.4434], ["Ga", 0.5, 0.8333, 0.4434], ["Ga", 0.5, 0.3333, 0.4434], ["Ga", 0.6667, 0.6667, 0.4434], ["Ga", 0.8333, 1.0, 0.4434], ["Ga", 0.6667, 0.1667, 0.4434], ["Ga", 0.8333, 0.5, 0.4434], ["Ga", 0.0, 0.8333, 0.4434], ["Ga", 1.0, 0.3333, 0.4434], ["N", 0.0, 0.5, 0.4294], ["N", 0.1667, 0.8333, 0.4294], ["N", 0.0, 0.0, 0.4294], ["N", 0.1667, 0.3333, 0.4294], ["N", 0.3333, 0.6667, 0.4294], ["N", 0.3333, 0.1667, 0.4294], ["N", 0.5, 0.5, 0.4294], ["N", 0.6667, 0.8333, 0.4294], ["N", 0.5, 0.0, 0.4294], ["N", 0.6667, 0.3333, 0.4294], ["N", 0.8333, 0.6667, 0.4294], ["N", 0.8333, 0.1667, 0.4294], ["Ga", 0.0, 0.5, 0.3866], ["Ga", 0.1667, 0.8333, 0.3866], ["Ga", 0.0, 0.0, 0.3866], ["Ga", 0.1667, 0.3333, 0.3866], ["Ga", 0.3333, 0.6667, 0.3866], ["Ga", 0.3333, 0.1667, 0.3866], ["Ga", 0.5, 0.5, 0.3866], ["Ga", 0.6667, 0.8333, 0.3866], ["Ga", 0.5, 0.0, 0.3866], ["Ga", 0.6667, 0.3333, 0.3866], ["Ga", 0.8333, 0.6667, 0.3866], ["Ga", 0.8333, 0.1667, 0.3866], ["N", 0.1667, 0.6667, 0.3726], ["N", 0.3333, 1.0, 0.3726], ["N", 0.1667, 0.1667, 0.3726], ["N", 0.3333, 0.5, 0.3726], ["N", 0.5, 0.8333, 0.3726], ["N", 0.5, 0.3333, 0.3726], ["N", 0.6667, 0.6667, 0.3726], ["N", 0.8333, 1.0, 0.3726], ["N", 0.6667, 0.1667, 0.3726], ["N", 0.8333, 0.5, 0.3726], ["N", 0.0, 0.8333, 0.3726], ["N", 1.0, 0.3333, 0.3726], ["H", 0.3333, 1.0, 0.3502], ["H", 0.1667, 0.1667, 0.3502], ["H", 0.3333, 0.5, 0.3502], ["H", 0.5, 0.8333, 0.3502], ["H", 0.6667, 0.6667, 0.3502], ["H", 0.6667, 0.1667, 0.3502], ["H", 0.8333, 0.5, 0.3502], ["H", 0.0, 0.8333, 0.3502], ["H", 1.0, 0.3333, 0.3502], ["Ga", 0.0005, 0.4991, 0.9999], ["Ga", 0.1634, 0.8277, 0.0002], ["Ga", 0.0074, 0.0072, 0.0001], ["Ga", 0.1793, 0.3418, 0.9993], ["Ga", 0.3376, 0.6692, 0.9998], ["Ga", 0.3409, 0.1679, 0.0016], ["Ga", 0.5097, 0.5086, 0.0041], ["Ga", 0.6797, 0.8371, 0.997], ["Ga", 0.4975, 0.9943, 0.0002], ["Ga", 0.6697, 0.3292, 0.002], ["Ga", 0.8362, 0.668, 0.0016], ["Ga", 0.837, 0.1649, 0.0017], ["N", 0.1685, 0.6635, 0.0145], ["N", 0.331, 0.9975, 0.0146], ["N", 0.1754, 0.1731, 0.0137], ["N", 0.3382, 0.5044, 0.0151], ["N", 0.5086, 0.8323, 0.0129], ["N", 0.5058, 0.3362, 0.0145], ["N", 0.6768, 0.6753, 0.016], ["N", 0.8409, 0.0029, 0.0147], ["N", 0.6669, 0.1601, 0.0149], ["N", 0.8347, 0.4985, 0.015], ["N", 0.003, 0.8385, 0.0137], ["N", 0.0076, 0.3349, 0.0129], ["Ga", 0.1671, 0.6661, 0.0569], ["Ga", 0.3328, 0.9991, 0.0571], ["Ga", 0.1675, 0.1677, 0.0567], ["Ga", 0.3331, 0.5007, 0.0573], ["Ga", 0.502, 0.8328, 0.056], ["Ga", 0.5008, 0.3336, 0.0575], ["Ga", 0.6689, 0.6694, 0.0576], ["Ga", 0.8337, 0.9994, 0.0569], ["Ga", 0.6663, 0.165, 0.0573], ["Ga", 0.8337, 0.5, 0.0572], ["Ga", 0.0006, 0.8344, 0.0567], ["Ga", 0.0015, 0.334, 0.0564], ["N", 0.0, 0.5, 0.0708], ["N", 0.1667, 0.8333, 0.0708], ["N", 0.0, 0.0, 0.0708], ["N", 0.1667, 0.3333, 0.0708], ["N", 0.3333, 0.6667, 0.0708], ["N", 0.3333, 0.1667, 0.0708], ["N", 0.5, 0.5, 0.0708], ["N", 0.6667, 0.8333, 0.0708], ["N", 0.5, 0.0, 0.0708], ["N", 0.6667, 0.3333, 0.0708], ["N", 0.8333, 0.6667, 0.0708], ["N", 0.8333, 0.1667, 0.0708], ["Ga", 0.0, 0.5, 0.1136], ["Ga", 0.1667, 0.8333, 0.1136], ["Ga", 0.0, 0.0, 0.1136], ["Ga", 0.1667, 0.3333, 0.1136], ["Ga", 0.3333, 0.6667, 0.1136], ["Ga", 0.3333, 0.1667, 0.1136], ["Ga", 0.5, 0.5, 0.1136], ["Ga", 0.6667, 0.8333, 0.1136], ["Ga", 0.5, 0.0, 0.1136], ["Ga", 0.6667, 0.3333, 0.1136], ["Ga", 0.8333, 0.6667, 0.1136], ["Ga", 0.8333, 0.1667, 0.1136], ["N", 0.1667, 0.6667, 0.1276], ["N", 0.3333, 1.0, 0.1276], ["N", 0.1667, 0.1667, 0.1276], ["N", 0.3333, 0.5, 0.1276], ["N", 0.5, 0.8333, 0.1276], ["N", 0.5, 0.3333, 0.1276], ["N", 0.6667, 0.6667, 0.1276], ["N", 0.8333, 1.0, 0.1276], ["N", 0.6667, 0.1667, 0.1276], ["N", 0.8333, 0.5, 0.1276], ["N", 0.0, 0.8333, 0.1276], ["N", 1.0, 0.3333, 0.1276], ["Ga", 0.1667, 0.6667, 0.1705], ["Ga", 0.3333, 1.0, 0.1705], ["Ga", 0.1667, 0.1667, 0.1705], ["Ga", 0.3333, 0.5, 0.1705], ["Ga", 0.5, 0.8333, 0.1705], ["Ga", 0.5, 0.3333, 0.1705], ["Ga", 0.6667, 0.6667, 0.1705], ["Ga", 0.8333, 1.0, 0.1705], ["Ga", 0.6667, 0.1667, 0.1705], ["Ga", 0.8333, 0.5, 0.1705], ["Ga", 0.0, 0.8333, 0.1705], ["Ga", 1.0, 0.3333, 0.1705], ["N", 0.0, 0.5, 0.1845], ["N", 0.1667, 0.8333, 0.1845], ["N", 0.0, 0.0, 0.1845], ["N", 0.1667, 0.3333, 0.1845], ["N", 0.3333, 0.6667, 0.1845], ["N", 0.3333, 0.1667, 0.1845], ["N", 0.5, 0.5, 0.1845], ["N", 0.6667, 0.8333, 0.1845], ["N", 0.5, 0.0, 0.1845], ["N", 0.6667, 0.3333, 0.1845], ["N", 0.8333, 0.6667, 0.1845], ["N", 0.8333, 0.1667, 0.1845], ["Ga", 0.0, 0.5, 0.2273], ["Ga", 0.1667, 0.8333, 0.2273], ["Ga", 0.0, 0.0, 0.2273], ["Ga", 0.1667, 0.3333, 0.2273], ["Ga", 0.3333, 0.6667, 0.2273], ["Ga", 0.3333, 0.1667, 0.2273], ["Ga", 0.5, 0.5, 0.2273], ["Ga", 0.6667, 0.8333, 0.2273], ["Ga", 0.5, 0.0, 0.2273], ["Ga", 0.6667, 0.3333, 0.2273], ["Ga", 0.8333, 0.6667, 0.2273], ["Ga", 0.8333, 0.1667, 0.2273], ["N", 0.1667, 0.6667, 0.2413], ["N", 0.3333, 1.0, 0.2413], ["N", 0.1667, 0.1667, 0.2413], ["N", 0.3333, 0.5, 0.2413], ["N", 0.5, 0.8333, 0.2413], ["N", 0.5, 0.3333, 0.2413], ["N", 0.6667, 0.6667, 0.2413], ["N", 0.8333, 1.0, 0.2413], ["N", 0.6667, 0.1667, 0.2413], ["N", 0.8333, 0.5, 0.2413], ["N", 0.0, 0.8333, 0.2413], ["N", 1.0, 0.3333, 0.2413], ["H", 0.3333, 1.0, 0.2636], ["H", 0.1667, 0.1667, 0.2636], ["H", 0.3333, 0.5, 0.2636], ["H", 0.5, 0.8333, 0.2636], ["H", 0.6667, 0.6667, 0.2636], ["H", 0.6667, 0.1667, 0.2636], ["H", 0.8333, 0.5, 0.2636], ["H", 0.0, 0.8333, 0.2636], ["H", 1.0, 0.3333, 0.2636], ["O", 0.351, 0.1834, 0.9601], ["O", 0.9333, 0.1764, 0.7676], ["O", 0.201, 0.382, 0.7798], ["O", 0.4429, 0.5797, 0.6983], ["Al", 0.1096, 0.8551, 0.7218], ["O", 0.9931, 0.5176, 0.6569], ["Al", 0.5046, 0.1348, 0.7483], ["O", 0.2651, 0.6912, 0.8616], ["O", 0.4324, 0.3011, 0.7003], ["O", 0.7457, 0.8737, 0.9589], ["Al", 0.2579, 0.6587, 0.825], ["O", 0.5508, 0.7857, 0.7773], ["Ta", 0.4639, 0.162, 0.6743], ["O", 0.1482, 0.8291, 0.6524], ["Ta", 0.0959, 0.2428, 0.8827], ["O", 0.8401, 0.5676, 0.9129], ["O", 0.6786, 0.7902, 0.6575], ["O", 0.1587, 0.4261, 0.8924], ["Ta", 0.299, 0.8163, 0.9357], ["Al", 0.2333, 0.6563, 0.7153], ["O", 0.1204, 0.6489, 0.9165], ["O", 0.4172, 0.8296, 0.9068], ["O", 0.1578, 0.3707, 0.6523], ["O", 0.8769, 0.2103, 0.6552], ["O", 0.9444, 0.466, 0.9603], ["Al", 0.312, 0.5058, 0.6701], ["O", 0.647, 0.0405, 0.8778], ["O", 0.3766, 0.9655, 0.8616], ["Al", 0.5106, 0.2416, 0.9392], ["O", 0.8302, 0.9133, 0.8581], ["Al", 0.1417, 0.9762, 0.6685], ["O", 0.1174, 0.7611, 0.9625], ["Al", 0.1053, 0.2051, 0.7672], ["O", 0.3847, 0.6741, 0.6526], ["O", 0.3779, 0.2053, 0.8579], ["Al", 0.8086, 0.0504, 0.8719], ["O", 0.9724, 0.4945, 0.8639], ["O", 0.9977, 0.9748, 0.6505], ["O", 0.9606, 0.811, 0.8132], ["O", 0.8426, 0.1666, 0.9605], ["O", 0.4758, 0.5185, 0.7617], ["Al", 0.5382, 0.3473, 0.8399], ["O", 0.3225, 0.6536, 0.9587], ["O", 0.3919, 0.7978, 0.7039], ["O", 0.6669, 0.704, 0.8231], ["O", 0.1678, 0.2306, 0.8483], ["O", 0.9315, 0.2249, 0.8577], ["Al", 0.5221, 0.763, 0.6824], ["O", 0.6761, 0.2596, 0.7614], ["Al", 0.8253, 0.5108, 0.8761], ["Al", 0.6896, 0.3115, 0.7995], ["Al", 0.2624, 0.1779, 0.8229], ["O", 0.9169, 0.2901, 0.7069], ["O", 0.3802, 0.1751, 0.7557], ["Al", 0.5256, 0.4807, 0.6899], ["O", 0.7516, 0.7443, 0.9042], ["O", 0.1074, 0.9518, 0.8679], ["Al", 0.1362, 0.4986, 0.775], ["O", 0.152, 0.1974, 0.732], ["Al", 0.954, 0.3742, 0.8346], ["O", 0.6518, 0.2705, 0.9628], ["O", 0.5258, 0.9145, 0.8281], ["Al", 0.6484, 0.2005, 0.887], ["O", 0.5297, 0.5701, 0.9664], ["Al", 0.5417, 0.946, 0.7191], ["Al", 0.8138, 0.3008, 0.9459], ["Ta", 0.6499, 0.6781, 0.868], ["O", 0.247, 0.9435, 0.9189], ["O", 0.2917, 0.1303, 0.6522], ["Al", 0.2065, 0.1947, 0.9457], ["O", 0.103, 0.6999, 0.7075], ["Al", 0.3763, 0.4647, 0.7935], ["O", 0.8262, 0.6477, 0.9617], ["Al", 0.8525, 0.8321, 0.6718], ["Al", 0.2956, 0.1848, 0.7251], ["Al", 0.9726, 0.6235, 0.9405], ["Ta", 0.6204, 0.6731, 0.7438], ["Al", 0.1342, 0.5723, 0.8844], ["O", 0.4894, 0.153, 0.9064], ["O", 0.2633, 0.0156, 0.8146], ["O", 0.8521, 0.6749, 0.6546], ["O", 0.4631, 0.0255, 0.6512], ["Ta", 0.2893, 0.0472, 0.8832], ["O", 0.4041, 0.3459, 0.8133], ["O", 0.2386, 0.0224, 0.7029], ["O", 0.5557, 0.4894, 0.8632], ["O", 0.7679, 0.7096, 0.7683], ["Ta", 0.8036, 0.0911, 0.6902], ["O", 0.6821, 0.3447, 0.8633], ["Al", 0.7819, 0.6602, 0.8045], ["O", 0.241, 0.3645, 0.958], ["O", 0.62, 0.9671, 0.6797], ["Ta", 0.8531, 0.2637, 0.7496], ["O", 0.8342, 0.6642, 0.8583], ["O", 0.9892, 0.8287, 0.6936], ["O", 0.9175, 0.0932, 0.9055], ["O", 0.1015, 0.5109, 0.8132], ["O", 0.5379, 0.1842, 0.817], ["O", 0.5743, 0.4118, 0.9281], ["O", 0.1795, 0.5035, 0.6954], ["O", 0.8393, 0.3048, 0.8058], ["Al", 0.4737, 0.8721, 0.869], ["O", 0.4277, 0.9446, 0.9631], ["Al", 0.3814, 0.5414, 0.9442], ["O", 0.6123, 0.8162, 0.7208], ["Al", 0.8709, 0.0337, 0.9433], ["O", 0.2067, 0.1864, 0.9074], ["O", 0.26, 0.6473, 0.7543], ["O", 0.4508, 0.4614, 0.6538], ["O", 0.0369, 0.0691, 0.9597], ["O", 0.5227, 0.1119, 0.7096], ["Al", 0.0088, 0.6832, 0.6724], ["Al", 0.0263, 0.3885, 0.6747], ["Al", 0.3991, 0.7993, 0.7717], ["O", 0.5343, 0.7522, 0.8619], ["O", 0.1212, 0.1052, 0.7949], ["O", 0.4975, 0.5944, 0.9148], ["O", 0.3799, 0.6057, 0.8142], ["O", 0.7003, 0.4713, 0.8101], ["O", 0.1088, 0.8736, 0.758], ["O", 0.8734, 0.978, 0.6956], ["Al", 0.5512, 0.7711, 0.8165], ["O", 0.4666, 0.9606, 0.7542], ["O", 0.7213, 0.0845, 0.7289], ["Ta", 0.6696, 0.6018, 0.9331], ["O", 0.3022, 0.8061, 0.8023], ["Al", 0.1106, 0.9363, 0.7919], ["O", 0.7916, 0.2864, 0.9096], ["Al", 0.4124, 0.9928, 0.8213], ["Al", 0.946, 0.8481, 0.8508], ["O", 0.9881, 0.4503, 0.7543], ["O", 0.6698, 0.5899, 0.7123], ["O", 0.6156, 0.3115, 0.6559]]}, "structure_after_r2scan": {"lattice_angstrom": [[9.567, 5.524, 0.0], [-9.567, 5.524, 0.0], [0.0, 0.0, 45.707]], "sites_fractional": [["Ga", 0.9966, 0.5015, 0.6149], ["Ga", 0.1637, 0.8318, 0.6121], ["Ga", 0.9962, 0.9966, 0.611], ["Ga", 0.1624, 0.3356, 0.6128], ["Ga", 0.3374, 0.6691, 0.6137], ["Ga", 0.324, 0.1619, 0.6117], ["Ga", 0.4923, 0.4938, 0.6147], ["Ga", 0.6634, 0.8251, 0.6167], ["Ga", 0.4945, 0.0001, 0.6128], ["Ga", 0.6594, 0.3304, 0.6152], ["Ga", 0.8305, 0.664, 0.6141], ["Ga", 0.835, 0.1699, 0.6144], ["N", 0.1666, 0.6647, 0.6005], ["N", 0.3277, 0.9975, 0.5979], ["N", 0.1607, 0.1681, 0.5991], ["N", 0.3311, 0.4997, 0.599], ["N", 0.5039, 0.837, 0.6006], ["N", 0.4942, 0.3287, 0.5998], ["N", 0.6617, 0.6606, 0.6005], ["N", 0.8267, 0.9976, 0.6011], ["N", 0.6663, 0.1673, 0.601], ["N", 0.8277, 0.4956, 0.6008], ["N", 0.9955, 0.8286, 0.5979], ["N", 0.9961, 0.3362, 0.5994], ["Ga", 0.1668, 0.666, 0.5574], ["Ga", 0.3325, 0.9995, 0.5562], ["Ga", 0.1662, 0.1674, 0.5566], ["Ga", 0.3335, 0.5, 0.557], ["Ga", 0.5013, 0.834, 0.5576], ["Ga", 0.4998, 0.3334, 0.5572], ["Ga", 0.666, 0.6659, 0.5577], ["Ga", 0.8313, 0.9993, 0.5577], ["Ga", 0.667, 0.1674, 0.5577], ["Ga", 0.8325, 0.4994, 0.5577], ["Ga", 0.9993, 0.8322, 0.5563], ["Ga", 0.9996, 0.3341, 0.5571], ["N", 0.0, 0.5, 0.543], ["N", 0.1667, 0.8333, 0.543], ["N", 0.0, 0.0, 0.543], ["N", 0.1667, 0.3333, 0.543], ["N", 0.3333, 0.6667, 0.543], ["N", 0.3333, 0.1667, 0.543], ["N", 0.5, 0.5, 0.543], ["N", 0.6667, 0.8333, 0.543], ["N", 0.5, 0.0, 0.543], ["N", 0.6667, 0.3333, 0.543], ["N", 0.8333, 0.6667, 0.543], ["N", 0.8333, 0.1667, 0.543], ["Ga", 0.0, 0.5, 0.5002], ["Ga", 0.1667, 0.8333, 0.5002], ["Ga", 0.0, 0.0, 0.5002], ["Ga", 0.1667, 0.3333, 0.5002], ["Ga", 0.3333, 0.6667, 0.5002], ["Ga", 0.3333, 0.1667, 0.5002], ["Ga", 0.5, 0.5, 0.5002], ["Ga", 0.6667, 0.8333, 0.5002], ["Ga", 0.5, 0.0, 0.5002], ["Ga", 0.6667, 0.3333, 0.5002], ["Ga", 0.8333, 0.6667, 0.5002], ["Ga", 0.8333, 0.1667, 0.5002], ["N", 0.1667, 0.6667, 0.4862], ["N", 0.3333, 1.0, 0.4862], ["N", 0.1667, 0.1667, 0.4862], ["N", 0.3333, 0.5, 0.4862], ["N", 0.5, 0.8333, 0.4862], ["N", 0.5, 0.3333, 0.4862], ["N", 0.6667, 0.6667, 0.4862], ["N", 0.8333, 1.0, 0.4862], ["N", 0.6667, 0.1667, 0.4862], ["N", 0.8333, 0.5, 0.4862], ["N", 0.0, 0.8333, 0.4862], ["N", 1.0, 0.3333, 0.4862], ["Ga", 0.1667, 0.6667, 0.4434], ["Ga", 0.3333, 1.0, 0.4434], ["Ga", 0.1667, 0.1667, 0.4434], ["Ga", 0.3333, 0.5, 0.4434], ["Ga", 0.5, 0.8333, 0.4434], ["Ga", 0.5, 0.3333, 0.4434], ["Ga", 0.6667, 0.6667, 0.4434], ["Ga", 0.8333, 1.0, 0.4434], ["Ga", 0.6667, 0.1667, 0.4434], ["Ga", 0.8333, 0.5, 0.4434], ["Ga", 0.0, 0.8333, 0.4434], ["Ga", 1.0, 0.3333, 0.4434], ["N", 0.0, 0.5, 0.4294], ["N", 0.1667, 0.8333, 0.4294], ["N", 0.0, 0.0, 0.4294], ["N", 0.1667, 0.3333, 0.4294], ["N", 0.3333, 0.6667, 0.4294], ["N", 0.3333, 0.1667, 0.4294], ["N", 0.5, 0.5, 0.4294], ["N", 0.6667, 0.8333, 0.4294], ["N", 0.5, 0.0, 0.4294], ["N", 0.6667, 0.3333, 0.4294], ["N", 0.8333, 0.6667, 0.4294], ["N", 0.8333, 0.1667, 0.4294], ["Ga", 0.0, 0.5, 0.3866], ["Ga", 0.1667, 0.8333, 0.3866], ["Ga", 0.0, 0.0, 0.3866], ["Ga", 0.1667, 0.3333, 0.3866], ["Ga", 0.3333, 0.6667, 0.3866], ["Ga", 0.3333, 0.1667, 0.3866], ["Ga", 0.5, 0.5, 0.3866], ["Ga", 0.6667, 0.8333, 0.3866], ["Ga", 0.5, 0.0, 0.3866], ["Ga", 0.6667, 0.3333, 0.3866], ["Ga", 0.8333, 0.6667, 0.3866], ["Ga", 0.8333, 0.1667, 0.3866], ["N", 0.1667, 0.6667, 0.3726], ["N", 0.3333, 1.0, 0.3726], ["N", 0.1667, 0.1667, 0.3726], ["N", 0.3333, 0.5, 0.3726], ["N", 0.5, 0.8333, 0.3726], ["N", 0.5, 0.3333, 0.3726], ["N", 0.6667, 0.6667, 0.3726], ["N", 0.8333, 1.0, 0.3726], ["N", 0.6667, 0.1667, 0.3726], ["N", 0.8333, 0.5, 0.3726], ["N", 0.0, 0.8333, 0.3726], ["N", 1.0, 0.3333, 0.3726], ["H", 0.3333, 1.0, 0.3502], ["H", 0.1667, 0.1667, 0.3502], ["H", 0.3333, 0.5, 0.3502], ["H", 0.5, 0.8333, 0.3502], ["H", 0.6667, 0.6667, 0.3502], ["H", 0.6667, 0.1667, 0.3502], ["H", 0.8333, 0.5, 0.3502], ["H", 0.0, 0.8333, 0.3502], ["H", 1.0, 0.3333, 0.3502], ["Ga", 0.9993, 0.4991, 0.9994], ["Ga", 0.1624, 0.8278, 0.9997], ["Ga", 0.0063, 0.0074, 0.9997], ["Ga", 0.1785, 0.3419, 0.9989], ["Ga", 0.3365, 0.6693, 0.9993], ["Ga", 0.3396, 0.168, 0.001], ["Ga", 0.5088, 0.5091, 0.0037], ["Ga", 0.6785, 0.8377, 0.9968], ["Ga", 0.4962, 0.9943, 0.9996], ["Ga", 0.6686, 0.3292, 0.0015], ["Ga", 0.8349, 0.6678, 0.0012], ["Ga", 0.8362, 0.1652, 0.0013], ["N", 0.1675, 0.6636, 0.0141], ["N", 0.3301, 0.9978, 0.0142], ["N", 0.1745, 0.1733, 0.0135], ["N", 0.3376, 0.5046, 0.0148], ["N", 0.5074, 0.8327, 0.0127], ["N", 0.5049, 0.3364, 0.0141], ["N", 0.6758, 0.6756, 0.0157], ["N", 0.8405, 0.0035, 0.0145], ["N", 0.6661, 0.1603, 0.0146], ["N", 0.8338, 0.4984, 0.0147], ["N", 0.0019, 0.8385, 0.0135], ["N", 0.0068, 0.3352, 0.0127], ["Ga", 0.1669, 0.666, 0.0566], ["Ga", 0.3327, 0.9992, 0.0567], ["Ga", 0.1674, 0.1677, 0.0565], ["Ga", 0.3329, 0.5008, 0.0571], ["Ga", 0.5018, 0.833, 0.0558], ["Ga", 0.5007, 0.3336, 0.0572], ["Ga", 0.6688, 0.6695, 0.0574], ["Ga", 0.8337, 0.9995, 0.0567], ["Ga", 0.6662, 0.1649, 0.057], ["Ga", 0.8336, 0.5, 0.057], ["Ga", 0.0004, 0.8345, 0.0565], ["Ga", 0.0015, 0.3341, 0.0562], ["N", 0.0, 0.5, 0.0708], ["N", 0.1667, 0.8333, 0.0708], ["N", 0.0, 0.0, 0.0708], ["N", 0.1667, 0.3333, 0.0708], ["N", 0.3333, 0.6667, 0.0708], ["N", 0.3333, 0.1667, 0.0708], ["N", 0.5, 0.5, 0.0708], ["N", 0.6667, 0.8333, 0.0708], ["N", 0.5, 0.0, 0.0708], ["N", 0.6667, 0.3333, 0.0708], ["N", 0.8333, 0.6667, 0.0708], ["N", 0.8333, 0.1667, 0.0708], ["Ga", 0.0, 0.5, 0.1136], ["Ga", 0.1667, 0.8333, 0.1136], ["Ga", 0.0, 0.0, 0.1136], ["Ga", 0.1667, 0.3333, 0.1136], ["Ga", 0.3333, 0.6667, 0.1136], ["Ga", 0.3333, 0.1667, 0.1136], ["Ga", 0.5, 0.5, 0.1136], ["Ga", 0.6667, 0.8333, 0.1136], ["Ga", 0.5, 0.0, 0.1136], ["Ga", 0.6667, 0.3333, 0.1136], ["Ga", 0.8333, 0.6667, 0.1136], ["Ga", 0.8333, 0.1667, 0.1136], ["N", 0.1667, 0.6667, 0.1276], ["N", 0.3333, 1.0, 0.1276], ["N", 0.1667, 0.1667, 0.1276], ["N", 0.3333, 0.5, 0.1276], ["N", 0.5, 0.8333, 0.1276], ["N", 0.5, 0.3333, 0.1276], ["N", 0.6667, 0.6667, 0.1276], ["N", 0.8333, 1.0, 0.1276], ["N", 0.6667, 0.1667, 0.1276], ["N", 0.8333, 0.5, 0.1276], ["N", 0.0, 0.8333, 0.1276], ["N", 1.0, 0.3333, 0.1276], ["Ga", 0.1667, 0.6667, 0.1705], ["Ga", 0.3333, 1.0, 0.1705], ["Ga", 0.1667, 0.1667, 0.1705], ["Ga", 0.3333, 0.5, 0.1705], ["Ga", 0.5, 0.8333, 0.1705], ["Ga", 0.5, 0.3333, 0.1705], ["Ga", 0.6667, 0.6667, 0.1705], ["Ga", 0.8333, 1.0, 0.1705], ["Ga", 0.6667, 0.1667, 0.1705], ["Ga", 0.8333, 0.5, 0.1705], ["Ga", 0.0, 0.8333, 0.1705], ["Ga", 1.0, 0.3333, 0.1705], ["N", 0.0, 0.5, 0.1845], ["N", 0.1667, 0.8333, 0.1845], ["N", 0.0, 0.0, 0.1845], ["N", 0.1667, 0.3333, 0.1845], ["N", 0.3333, 0.6667, 0.1845], ["N", 0.3333, 0.1667, 0.1845], ["N", 0.5, 0.5, 0.1845], ["N", 0.6667, 0.8333, 0.1845], ["N", 0.5, 0.0, 0.1845], ["N", 0.6667, 0.3333, 0.1845], ["N", 0.8333, 0.6667, 0.1845], ["N", 0.8333, 0.1667, 0.1845], ["Ga", 0.0, 0.5, 0.2273], ["Ga", 0.1667, 0.8333, 0.2273], ["Ga", 0.0, 0.0, 0.2273], ["Ga", 0.1667, 0.3333, 0.2273], ["Ga", 0.3333, 0.6667, 0.2273], ["Ga", 0.3333, 0.1667, 0.2273], ["Ga", 0.5, 0.5, 0.2273], ["Ga", 0.6667, 0.8333, 0.2273], ["Ga", 0.5, 0.0, 0.2273], ["Ga", 0.6667, 0.3333, 0.2273], ["Ga", 0.8333, 0.6667, 0.2273], ["Ga", 0.8333, 0.1667, 0.2273], ["N", 0.1667, 0.6667, 0.2413], ["N", 0.3333, 1.0, 0.2413], ["N", 0.1667, 0.1667, 0.2413], ["N", 0.3333, 0.5, 0.2413], ["N", 0.5, 0.8333, 0.2413], ["N", 0.5, 0.3333, 0.2413], ["N", 0.6667, 0.6667, 0.2413], ["N", 0.8333, 1.0, 0.2413], ["N", 0.6667, 0.1667, 0.2413], ["N", 0.8333, 0.5, 0.2413], ["N", 0.0, 0.8333, 0.2413], ["N", 1.0, 0.3333, 0.2413], ["H", 0.3333, 1.0, 0.2636], ["H", 0.1667, 0.1667, 0.2636], ["H", 0.3333, 0.5, 0.2636], ["H", 0.5, 0.8333, 0.2636], ["H", 0.6667, 0.6667, 0.2636], ["H", 0.6667, 0.1667, 0.2636], ["H", 0.8333, 0.5, 0.2636], ["H", 0.0, 0.8333, 0.2636], ["H", 1.0, 0.3333, 0.2636], ["O", 0.3479, 0.1833, 0.9594], ["O", 0.929, 0.1747, 0.7671], ["O", 0.1979, 0.3821, 0.7785], ["O", 0.4392, 0.5791, 0.6983], ["Al", 0.1062, 0.854, 0.7219], ["O", 0.9918, 0.5174, 0.6566], ["Al", 0.5001, 0.1334, 0.748], ["O", 0.2595, 0.6905, 0.8607], ["O", 0.4286, 0.301, 0.6999], ["O", 0.7415, 0.8737, 0.9586], ["Al", 0.2532, 0.6582, 0.8242], ["O", 0.5484, 0.786, 0.7768], ["Ta", 0.4628, 0.1632, 0.6741], ["O", 0.1452, 0.8282, 0.6522], ["Ta", 0.0908, 0.242, 0.882], ["O", 0.8376, 0.5671, 0.9123], ["O", 0.6764, 0.7888, 0.6571], ["O", 0.154, 0.4256, 0.8913], ["Ta", 0.2965, 0.8157, 0.9351], ["Al", 0.2311, 0.6567, 0.7149], ["O", 0.1175, 0.647, 0.9161], ["O", 0.4133, 0.828, 0.906], ["O", 0.1555, 0.3704, 0.6522], ["O", 0.8748, 0.2102, 0.6549], ["O", 0.9411, 0.4647, 0.9599], ["Al", 0.3088, 0.5047, 0.6702], ["O", 0.6416, 0.0404, 0.8768], ["O", 0.3714, 0.9653, 0.8609], ["Al", 0.5074, 0.2408, 0.9385], ["O", 0.8248, 0.9126, 0.8578], ["Al", 0.1387, 0.9751, 0.6685], ["O", 0.1146, 0.7613, 0.962], ["Al", 0.1012, 0.2048, 0.7664], ["O", 0.3823, 0.6724, 0.6524], ["O", 0.3731, 0.2046, 0.8571], ["Al", 0.8032, 0.0496, 0.8715], ["O", 0.9674, 0.4939, 0.8632], ["O", 0.9947, 0.9724, 0.6504], ["O", 0.9543, 0.8105, 0.8129], ["O", 0.8413, 0.1669, 0.96], ["O", 0.4726, 0.5182, 0.761], ["Al", 0.5331, 0.3473, 0.8391], ["O", 0.3207, 0.6529, 0.9583], ["O", 0.3882, 0.7982, 0.7029], ["O", 0.6624, 0.7033, 0.8228], ["O", 0.1632, 0.2298, 0.8478], ["O", 0.9265, 0.2233, 0.857], ["Al", 0.5194, 0.7626, 0.6822], ["O", 0.6709, 0.2581, 0.761], ["Al", 0.8206, 0.5103, 0.8754], ["Al", 0.6838, 0.31, 0.7989], ["Al", 0.2579, 0.177, 0.8223], ["O", 0.9146, 0.2888, 0.7067], ["O", 0.3763, 0.1745, 0.7551], ["Al", 0.5229, 0.4813, 0.6901], ["O", 0.7475, 0.7424, 0.9038], ["O", 0.1018, 0.9496, 0.8675], ["Al", 0.1325, 0.4979, 0.7741], ["O", 0.148, 0.1968, 0.7312], ["Al", 0.9501, 0.3736, 0.8338], ["O", 0.6486, 0.2702, 0.9623], ["O", 0.5192, 0.9133, 0.8272], ["Al", 0.6437, 0.2001, 0.8863], ["O", 0.5277, 0.5675, 0.9658], ["Al", 0.5383, 0.9464, 0.7183], ["Al", 0.8104, 0.2997, 0.9454], ["Ta", 0.6427, 0.676, 0.8677], ["O", 0.2439, 0.9412, 0.9181], ["O", 0.2891, 0.1284, 0.652], ["Al", 0.2031, 0.1941, 0.945], ["O", 0.1005, 0.6995, 0.7073], ["Al", 0.3721, 0.4644, 0.7927], ["O", 0.8238, 0.6468, 0.9613], ["Al", 0.8489, 0.8299, 0.672], ["Al", 0.2916, 0.1838, 0.7246], ["Al", 0.9699, 0.6227, 0.9401], ["Ta", 0.6172, 0.6749, 0.7438], ["Al", 0.1296, 0.5716, 0.8836], ["O", 0.4849, 0.1524, 0.9057], ["O", 0.257, 0.0142, 0.8142], ["O", 0.8506, 0.6742, 0.6544], ["O", 0.4625, 0.0277, 0.6507], ["Ta", 0.2844, 0.0472, 0.8825], ["O", 0.3987, 0.3452, 0.8125], ["O", 0.2352, 0.0208, 0.7029], ["O", 0.5488, 0.4884, 0.8623], ["O", 0.7642, 0.7087, 0.768], ["Ta", 0.801, 0.0896, 0.69], ["O", 0.677, 0.3447, 0.8629], ["Al", 0.7766, 0.6588, 0.8043], ["O", 0.2386, 0.3639, 0.9575], ["O", 0.6176, 0.9664, 0.679], ["Ta", 0.8489, 0.2633, 0.7496], ["O", 0.8281, 0.6622, 0.8578], ["O", 0.9871, 0.8281, 0.6934], ["O", 0.9123, 0.0916, 0.9051], ["O", 0.0974, 0.5088, 0.8124], ["O", 0.5322, 0.1828, 0.8163], ["O", 0.5709, 0.4102, 0.927], ["O", 0.1767, 0.5032, 0.6953], ["O", 0.8345, 0.3049, 0.8052], ["Al", 0.4682, 0.8719, 0.8682], ["O", 0.426, 0.9446, 0.9625], ["Al", 0.3798, 0.541, 0.9438], ["O", 0.6079, 0.8166, 0.7203], ["Al", 0.8675, 0.033, 0.9427], ["O", 0.2022, 0.185, 0.9068], ["O", 0.2582, 0.647, 0.7537], ["O", 0.4493, 0.4618, 0.6538], ["O", 0.034, 0.0682, 0.9592], ["O", 0.5202, 0.1123, 0.7092], ["Al", 0.0064, 0.6822, 0.6724], ["Al", 0.0233, 0.3873, 0.6748], ["Al", 0.3959, 0.799, 0.7714], ["O", 0.5291, 0.7522, 0.861], ["O", 0.1167, 0.1053, 0.7942], ["O", 0.4949, 0.5939, 0.9142], ["O", 0.3757, 0.6062, 0.813], ["O", 0.6937, 0.4696, 0.8094], ["O", 0.1027, 0.8722, 0.7579], ["O", 0.8699, 0.9756, 0.6954], ["Al", 0.548, 0.7713, 0.8162], ["O", 0.4622, 0.9589, 0.7533], ["O", 0.7184, 0.085, 0.7283], ["Ta", 0.668, 0.5999, 0.9325], ["O", 0.2961, 0.805, 0.8015], ["Al", 0.1043, 0.9353, 0.7917], ["O", 0.7861, 0.2836, 0.9091], ["Al", 0.406, 0.9917, 0.8207], ["Al", 0.9396, 0.8466, 0.8505], ["O", 0.985, 0.4499, 0.7532], ["O", 0.6688, 0.5943, 0.7116], ["O", 0.6148, 0.3124, 0.6556]]}, "definitions": "The barrier for holes is the channel's valence edge less the insulator's, and that for electrons is the insulator's conduction edge less the channel's. By our own rule, the glass's valence edge passes over one filled level for every 20 anions, which in oxides usually puts it 0.2 to 0.7 eV under the highest, and with nitrogen can put it further. Its conduction edge passes over up to as many empty levels that are spread over fewer than ten atoms.", "run_times": ["r²SCAN and HSE06 on the channel's crystal (4 atoms): 11 s on 16 vCPUs (Intel Xeon).", "melt, quench and vibrations of the glass with PET-MAD, 6 runs (119 atoms): 1,177 to 2,408 s each on 4 vCPUs (AMD EPYC, Intel Xeon).", "r²SCAN relaxation of the glass in the DFT code, 6 runs (119 atoms): 113 to 443 s each on 16 vCPUs (AMD EPYC, Intel Xeon).", "levels of the glass in the DFT code, once with HSE06 and twice with dielectric-dependent PBE0, 6 runs (119 atoms): 193 to 352 s each on 16 vCPUs (AMD EPYC, Intel Xeon).", "melt and quench of the insulator on the channel with PET-MAD, 10 runs (301 atoms): 743 to 2,340 s each on 16 vCPUs (AMD EPYC, Intel Xeon).", "r²SCAN relaxation of the stack in the DFT code, 10 runs (391 atoms): 323 to 954 s each on 16 vCPUs (AMD EPYC, Intel Xeon)."]}